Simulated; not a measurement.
{"formula": "Ga8As7P", "space_group": "F-43m", "property": "Seebeck coefficient against doping and temperature", "of": {"carriers": "holes"}, "method": {"name": "Boltzmann equation at a constant relaxation time, on r²SCAN's bands with spin–orbit coupling", "program": "The DFT code and BoltzTraP2 26.3.1"}, "notes": ["BoltzTraP2 interpolated the bands from 62 k-points that symmetry leaves distinct, and misses further points near the edges by about 1 meV.", "Each mass is that of one parabolic band with as many holes and the same conductivity or Seebeck coefficient.", "While one sign of carrier conducts, the coefficient depends on how the relaxation time changes with energy, and not on its length. The second set of values has scattering in proportion to the density of states, which in doped crystals missed measurements by more, nearly always falling short, and sometimes had the wrong sign.", "Doping only moves the Fermi level in the static crystal's bands, which is crude at 10²¹ per cm³. Phonon drag and polarons are left out, and whether the crystal can be so doped or so heated isn't calculated.", "The remaining notes are on the crystal's structure and ground state.", "The gap in r²SCAN is typically 20 to 30% too narrow, by our tests."], "caution": "Some of these results are doubtful; see the notes after them.", "values": {"net_doping_per_cm3": [1e+18, 1e+19, 1e+20, 1e+21], "seebeck_coefficient_microvolt_per_K": {"300 K": [437, 246, 101, 41], "600 K": [553, 357, 184, 76], "900 K": [622, 430, 245, 104]}, "seebeck_coefficient_with_scattering_by_density_of_states_microvolt_per_K": {"300 K": [370, 183, 51, 21], "600 K": [472, 277, 110, 41], "900 K": [414, 340, 162, 58]}, "conductivity_over_relaxation_time_1e18_per_ohm_m_s": {"300 K": [0.069, 0.68, 6.2, 56], "600 K": [0.063, 0.63, 6.0, 56], "900 K": [0.06, 0.6, 5.9, 56]}, "undoped_seebeck_coefficient_microvolt_per_K": {"600 K": -572, "900 K": -357}, "undoped_seebeck_coefficient_with_scattering_by_density_of_states_microvolt_per_K": {"600 K": -824, "900 K": -544}, "undoped_conductivity_over_relaxation_time_1e18_per_ohm_m_s": {"600 K": 0.00018, "900 K": 0.0086}, "undoped_carriers_of_each_sign_per_cm3": {"600 K": 460000000000000.0, "900 K": 3.1e+16}, "fermi_level_below_the_valence_band_top_eV": {"300 K": [-0.06, 0.0, 0.11, 0.37], "600 K": [-0.19, -0.07, 0.08, 0.36], "900 K": [-0.35, -0.17, 0.03, 0.35]}, "conductivity_mass_in_electron_masses": {"300 K": [0.41, 0.41, 0.45, 0.5], "600 K": [0.45, 0.45, 0.47, 0.5], "900 K": [0.47, 0.47, 0.48, 0.51]}, "seebeck_mass_in_electron_masses": {"300 K": [0.64, 0.66, 0.79, 1.4], "600 K": [0.79, 0.8, 0.9, 1.3], "900 K": [0.94, 0.95, 1.0, 1.3]}, "highest_power_factor_over_relaxation_time_1e10_W_per_m_K2_s": {"300 K": 9.2, "600 K": 33, "900 K": 60}, "doping_at_that_power_factor_per_cm3": {"300 K": 1e+21, "600 K": 1e+21, "900 K": 9e+20}, "seebeck_coefficient_at_that_power_factor_microvolt_per_K": {"300 K": 41, "600 K": 76, "900 K": 110}, "with_a_coefficient_of_at_least_100_microvolt_per_K": {"highest_power_factor_over_relaxation_time_1e10_W_per_m_K2_s": {"300 K": 6.4, "600 K": 30}, "doping_at_that_power_factor_per_cm3": {"300 K": 1e+20, "600 K": 5e+20}, "seebeck_coefficient_at_that_power_factor_microvolt_per_K": {"300 K": 101, "600 K": 101}}, "gap_of_these_bands_eV": 1.01}, "structure": {"cell": {"a": 11.278}, "sites": [["Ga", "16e", 0.1251, 0.1251, 0.1251], ["Ga", "16e", 0.6227, 0.6227, 0.6227], ["As", "4a", 0, 0, 0], ["As", "24g", -0.0001, 0.25, 0.25], ["P", "4b", 0.5, 0.5, 0.5]], "relaxed_in": "r²SCAN", "starting_structure": "an ordered model of a disordered alloy, made by putting other elements into a structure from the Materials Project or the Crystallography Open Database and relaxing it with the learned potential PET-OMat"}, "ground_state": {"method": "r²SCAN", "program": "dft", "energy_above_hull_meV_per_atom": 3, "magnetic_order": "none"}, "notes_on_the_results": {"notes": ["The bands have a gap of 1.01 eV, against a gap of 1.10 eV without spin–orbit coupling.", "Within 0.3 eV of their top, the valence bands have maxima at Γ (one valley, shared by 2 bands).", "The undoped values hang on the gap, and the coefficient above all on the assumption that electrons and holes have the same relaxation time. At 600 and 900 K they hold only for a perfect crystal, since a real one's defects can outnumber so few carriers. At 600 K the coefficient can be tens of μV/K off, since the sums count no state over 18 kT from the Fermi level. At 300 K the gap is too wide for the sums to give them.", "The highest power factor is sought among the dopings of 10¹⁷ to 10²¹ per cm³ that give the coefficient the carriers' own sign, and leave the Fermi level within 0.5 eV of the gap. At 300 and 600 K it is still rising at one of those limits. At 300 and 600 K its coefficient is under 100 μV/K in size, so the carriers' own conduction of heat would leave a poor thermoelectric."], "on_the_method": {"known_error": "In our only tests with gaps over 1 eV in r²SCAN, on three oxides and TiCoSb, whose gaps reach 2.2 eV, it fell short of all 14 measured coefficients, typically by a third."}}, "run_times": {"this_property": ["r²SCAN+SOC single point with band energies, 4 runs (16 atoms, 3×3×3 k-mesh): from 14 s (bands at 7 k-points) to 40 s (bands at 40 k-points) on 16 vCPUs (AMD EPYC), summing to 1.7 min.", "BoltzTraP2, band interpolation and Boltzmann transport (16 atoms, 32 bands, 62 irreducible k-points): 8 s on 4 vCPUs (AMD EPYC).", "BoltzTraP2, band interpolation and search for valleys (16 atoms, 32 bands, 62 irreducible k-points): 11 s on 4 vCPUs (AMD EPYC).", "Together these used 28 vCPU-minutes."]}}